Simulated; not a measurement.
{"formula": "Na2LiGaP2", "space_group": "Cmce", "property": "band gap", "method": {"name": "HSE06, without phonons or spin–orbit coupling, but for the values that name the coupling", "program": "dft", "known_error": "In our tests on 150 semiconductors to which it gave 1 to 4 eV, HSE06 missed the measured gap by 0.3 eV on average, and was up to about 1 eV too narrow in ionic ones."}, "values": {"band_gap_eV": 2.22, "gap_type": "direct", "valence_top_at": "Γ", "conduction_bottom_at": "Γ", "least_direct_gap_eV": 2.22, "band_gap_with_spin_orbit_eV": 2.21}, "structure": {"cell": {"a": 11.641, "b": 13.576, "c": 5.727}, "sites": [["Na", "8e", 0.25, 0.1792, 0.25], ["Na", "8f", 0, 0.177, 0.7174], ["Li", "8d", 0.381, 0, 0], ["Ga", "8d", 0.132, 0, 0], ["P", "8e", 0.25, 0.3959, 0.25], ["P", "8f", 0, 0.1041, 0.2145]], "relaxed_in": "r²SCAN", "starting_structure": "a calculated one from the Open Quantum Materials Database"}, "ground_state": {"method": "r²SCAN", "program": "dft", "energy_above_hull_meV_per_atom": 0, "band_gap_eV": 1.91, "magnetic_order": "none"}, "notes_on_the_results": {"notes": ["The gap with spin–orbit coupling is HSE06's, less the 0.01 eV that the coupling takes from the gap in r²SCAN on this structure."]}, "run_times": {"this_property": ["HSE06 single point with band energies (24 atoms, 36 k-points, bands at 5 k-points): 40 s on 16 vCPUs (Intel Xeon).", "r²SCAN+SOC single point with band energies (24 atoms, 24 k-points, with a search for the band edges over many further k-points): 33 s on 16 vCPUs (Intel Xeon).", "Together these used 19 vCPU-minutes.", "Of these, the runs added for a study of the band edges with spin–orbit coupling (methods run: r²SCAN+SOC) used 8.8 vCPU-minutes.", "A calculation may also rest on runs that weren't added for it."]}}